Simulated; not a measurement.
{"formula": "K2RaSnPo4", "space_group": "I-42m", "property": "refractive index and optical absorption", "method": {"name": "r²SCAN+rVV10 by independent particles, moved to HSE06's gap, without excitons, local fields, phonons or spin–orbit coupling", "program": "dft", "known_error": "In our tests on 54 crystals with direct gaps over 1.2 eV, it missed the refractive index measured below the gap by 3% on average, while Abbe numbers were about a quarter too high, and absorption near the edge was often only half the measured."}, "notes": ["If p, d or f levels of Po form a band edge, spin–orbit coupling mixes them, which can brighten a weak or forbidden transition, though not one that parity forbids, and can shrink the spread between polarisations.", "The onsets share the error of HSE06's gap. We have no test against measurement on compounds of Po or At, and in our tests on 56 of Tl, Pb or Bi, HSE06 without spin–orbit coupling missed the measured gap by 0.5 eV on average, and was usually too wide.", "Coordinates of k are in the reciprocal axes of the conventional cell.", "The remaining notes are on the crystal's structure and ground state.", "Nearly all the compounds of Po and Ra from which the hull is built are copies of like elements' compounds, so a missing competing phase is likelier than usual.", "The ground state's two gaps alone don't show whether spin–orbit coupling has inverted the bands.", "Without spin–orbit coupling, the gap in r²SCAN+rVV10 of a compound of Pb, Bi or Po can be far wider than the real one, as it is in PbTe and Bi₂Te₃.", "With spin–orbit coupling a gap in r²SCAN+rVV10 is usually too narrow, unless the bands are inverted, so it needn't be nearer the real one than the gap without."], "caution": "Some of these results are doubtful; see the notes after them.", "values": {"refractive_index_at_long_wavelengths": 2.8, "electronic_permittivity": 7.86, "refractive_index_at_589_nm": 4.27, "refractive_index_at_589_nm_by_polarisation": {"across c": 4.48, "along c": 3.85}, "birefringence_at_long_wavelengths": 0.029, "birefringence_at_589_nm": 0.632, "abbe_number": null, "onset_of_direct_absorption_at_1_per_μm_eV": 1.66, "onset_above_band_gap_eV": 0.62, "onset_of_direct_absorption_at_10_per_μm_eV": 2.04, "direct_absorption_at_589_nm_per_μm": 20, "efficiency_of_an_ideal_solar_cell_0.5_μm_thick_by_direct_absorption_percent": 17.2}, "structure": {"cell": {"a": 8.601, "c": 8.662}, "sites": [["K", "4c", 0, 0.5, 0], ["Ra", "2a", 0, 0, 0], ["Sn", "2b", 0, 0, 0.5], ["Po", "8i", 0.1962, 0.1962, 0.3102]], "relaxed_in": "r²SCAN+rVV10", "starting_structure": "a guess, made by putting other elements into another crystal's structure, with its cell estimated from like compounds, by learned potentials and a fit to DFT's volumes"}, "ground_state": {"method": "r²SCAN+rVV10", "program": "dft", "energy_above_hull_meV_per_atom": 0, "magnetic_order": "none"}, "notes_on_the_results": {"notes": ["Every transition is moved up by 0.36 eV, which makes the least direct gap 1.05 eV, as in HSE06. That is also its band gap.", "The transition across r²SCAN+rVV10's least direct gap, at the zone-boundary point k = (0, 0, 1), is forbidden or nearly so: its Kane energy 2|p|²/m is under 0.01 eV. The first transition at that point whose mean Kane energy is 1 eV or more lies 1.83 eV higher.", "Direct absorption that is under 1 per μm, but can still matter in a thick piece, begins at the least direct gap of 1.05 eV.", "Some polarisation reaches 1 per μm at 1.64 eV, and at 1.73 eV all of them do, a spread of 0.09 eV. By axis, it is first reached at 1.73 eV across c and 1.64 eV along c.", "Up to 8 eV, the mean ε₂, smoothed by 0.1 eV, has peaks of 11 at 2.3 eV, 11 at 4.6 eV and 8.3 at 5.6 eV.", "Light of 589 nm lies above the direct gap, so the index there is the real part of a complex one, which we haven't tested and which can change fast with the wavelength. The mean index doesn't rise from 656 nm to 486, where it is 3.60 and 1.46, so it has no Abbe number.", "Sunlight (AM1.5G) offers 45.8 mA/cm² above the band gap of 1.05 eV, of which a film 500 nm thick on a mirror, with no reflection at its front, absorbs 25.3. With only the radiative loss of a perfect absorber with that gap, a film's efficiency would be 17.2%.", "Spin–orbit coupling, which is left out, narrows the least direct gap by 0.27 eV, and may move the onsets by as much. A solar cell's efficiency could be far from this one.", "Spin–orbit coupling may invert these bands, which would make this spectrum's edge false."]}, "run_times": {"this_property": ["HSE06 single point with band energies (8 atoms, 4×4×4 k-mesh, bands at 1 k-point): 73 s on 32 vCPUs (Intel Xeon).", "r²SCAN+rVV10 single point with independent-particle optics, 2 runs (8 atoms, 5×5×5 k-mesh): 58 s (1 k-point for the optics, 20 empty bands) and 8.2 min (59 empty bands, k·p interpolation between the k-points) on 4 vCPUs (Intel Xeon).", "Together these used 76 vCPU-minutes."]}}